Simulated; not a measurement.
{"formula": "Sc2O2Te", "space_group": "I4/mmm", "property": "surface energy and band edges", "of": {"face": "(0 0 1)", "termination": "half a plane of Te, with Sc at 1.97 Å beneath it as cut"}, "method": {"name": "r²SCAN on a slab, with HSE06 for the band edges that are marked so", "program": "dft", "known_error": "In our tests on ten faces, ionisation energies were on average 0.4 eV off in HSE06 and 0.8 in r²SCAN, and up to 1.1 and 1.7 too low (MgO), and seven faces' affinities 0.3 and 0.4 eV off on average, and up to 0.9 and 1.2; the surface energy is untested."}, "notes": ["The cut leaves half of one plane on each side, and a face that ends in a whole plane can have very different values.", "The cut breaks 29.0 Sc–Te (3.28 Å) bonds per nm², for the two new faces together.", "The slab is bare and stoichiometric. A learned potential (PET-OMat) chose its cut and starting positions, from which r²SCAN relaxed it, with its middle held. A reconstruction may have been missed.", "The values leave out spin–orbit coupling."], "caution": "The crystal's structure or ground state is in some doubt; see the notes after the results.", "values": {"surface_energy_J_per_m2": 0.54, "ionisation_energy_eV": 5.78, "electron_affinity_eV": 5.42, "ionisation_energy_hse06_eV": 5.94, "electron_affinity_hse06_eV": 5.39, "gap_at_face_eV": 0.36, "tensile_surface_stress_averaged_over_directions_N_per_m": 1.5, "outer_atoms_move_out_from_slab_middle_A": {"Te": -0.12}}, "structure": {"cell": {"a": 3.712, "c": 11.776}, "sites": [["Sc", "4e", 0, 0, 0.3325], ["O", "4d", 0, 0.5, 0.25], ["Te", "2a", 0, 0, 0]], "relaxed_in": "r²SCAN", "starting_structure": "a calculated one from the Alexandria database", "slab": {"atoms": 40, "thickness_A": 23.6, "surface_cell": {"a": 5.25, "b": 5.25, "gamma": 90.0}}}, "ground_state": {"method": "r²SCAN", "program": "dft", "energy_above_hull_meV_per_atom": 47, "magnetic_order": "none"}, "notes_on_the_results": {"notes": ["The remaining notes are on the crystal's structure and ground state.", "Learned potentials relaxed some other structures of this formula and put them higher, and DFT didn't calculate them, so one may still be lower.", "In r²SCAN, a gap as narrow as this crystal's is often half the real one, or less."]}, "run_times": {"this_property": ["The learned potential PET-OMat, first guess at the structure, which DFT may not use (5 atoms): 7 s on 4 vCPUs (Intel Xeon).", "The learned potential PET-OMat, screening and relaxations of candidate slabs, 3 runs (at most 128 atoms): from 78 s (1 face) to 3.5 min (12 faces) on 16 vCPUs, summing to 6.1 min.", "r²SCAN relaxation in a fixed cell, 7 runs (cell with vacuum): from 13 s (30 atoms, 25 k-points, 5 steps) to 2.6 min (90 atoms, 6 k-points, 9 steps) on 16 vCPUs, summing to 6.4 min.", "r²SCAN single point, 6 runs (cell with vacuum): from 15 s (30 atoms, 36 k-points) to 83 s (40 atoms, 105 k-points) on 16 vCPUs, summing to 3.8 min.", "r²SCAN single point, 5 runs: from 11 s (10 atoms, 6×6×6 k-mesh) to 54 s (5 atoms, 2,625 k-points) on 4 vCPUs (Intel Xeon), summing to 2.6 min.", "r²SCAN single point with band energies, 3 runs (cell with vacuum): from 35 s (40 atoms, 36 k-points, bands at 28 k-points) to 2.2 min (90 atoms, 12 k-points, bands at 17 k-points) on 16 vCPUs, summing to 4.2 min.", "r²SCAN single point with band energies (5 atoms, 243 k-points, bands at 1 k-point): 5 s on 4 vCPUs (Intel Xeon).", "HSE06 single point with band energies (5 atoms, 243 k-points, bands at 3 k-points): 9 s on 16 vCPUs (AMD EPYC).", "HSE06 single point, 2 runs (30 atoms, cell with vacuum): 60 s (16 k-points) and 1.8 min (18 k-points) on 16 vCPUs.", "Together these used 6.4 vCPU-hours.", "These runs were for 3 cuts of its faces together."]}}